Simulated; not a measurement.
{"formula": "Na4PbO4", "space_group": "P-1", "property": "point defect", "of": {"defect": "Mg on Na's site", "site": ["Na", "2i", 0.2518, 0.7481, 0.9949]}, "method": {"name": "HSE06 supercell at one k-point, with the atoms held where r²SCAN left them after a search in PBEsol, and corrected for its size", "program": "VASP 6.6.1, with our DFT code for the band gap and the permittivities, and pydefect 0.10.1 for the correction"}, "notes": ["Only the nearest neighbours are listed, so longer bonds may be left out.", "In such a compound of Pb, HSE06's gap may be too wide as well as too narrow, and the levels' depths err with it.", "The remaining notes are on the crystal's structure and ground state.", "The gap in r²SCAN is typically 20 to 30% too narrow, by our tests."], "caution": "Some of these results are doubtful; see the notes after them.", "structure": {"cell": {"a": 5.931, "b": 5.936, "c": 8.965, "alpha": 70.93, "beta": 82.49, "gamma": 68.76}, "sites": [["Na", "2i", 0.2214, 0.1121, 0.2054], ["Na", "2i", 0.2357, 0.9808, 0.5677], ["Na", "2i", 0.2461, 0.564, 0.4086], ["Na", "2i", 0.2518, 0.7481, 0.9949], ["Pb", "2i", 0.225, 0.3389, 0.7709], ["O", "2i", 0.0107, 0.1155, 0.8041], ["O", "2i", 0.0147, 0.685, 0.6225], ["O", "2i", 0.3419, 0.348, 0.9734], ["O", "2i", 0.4915, 0.1996, 0.6146]], "relaxed_in": "r²SCAN", "starting_structure": "a calculated one from the Materials Project"}, "values": {"host_band_gap_eV": 2.81, "stable_charges": [1, 0], "further_charges_may_be_stable": true, "transition_levels": [{"charges": "+1/0", "above_valence_band_eV": null, "below_conduction_band_eV": null}]}, "ground_state": {"method": "r²SCAN", "program": "our DFT code", "energy_above_hull_meV_per_atom": 22, "magnetic_order": "none"}, "notes_on_the_results": {"notes": ["Charges from +1 to −1 were calculated, in a supercell of 54 atoms whose images lie 9.8 Å apart. There, at one mean-value k-point, away from Γ, VASP relaxed 13 defect structures with PBEsol, and then, with r²SCAN, the best at each charge that the defect held. A relaxation stops, often at its first step in the second functional, once it is predicted to gain under 4 meV more in the first or 8 meV in the second, and that gain is counted. One that runs out of steps may have up to 50 meV left. The size correction (after Kumagai and Oba) uses a static permittivity of 6.7 to 8.5 by axis. Of three sites it is on the one that is lowest at a charge of +1, by 0.21 and 0.29 eV in PBEsol. Its other charges were started only there, and on another site its levels may differ. Of the four sites that Na has, only three were calculated.", "VASP then ran HSE06 on two of the defect's structures and on the perfect cell, with the atoms held. Those are the states that were stable in r²SCAN or might become so, and the hybrid hasn't tested any other charge. The valence-band top is the perfect cell's highest level, moved by r²SCAN's step from its k-point to the true top, and the gap of 2.8 eV is HSE06's by our DFT code. These values leave out spin–orbit coupling, which hardly changes the ground state's gap.", "As the Fermi level rises through the gap, the defect's charge goes from +1 to 0. (+1/0) isn't settled: at a charge of 0, the search for a trapped electron found only one that has at most a quarter of its orbital on any one atom, and whose depth this method can't give. Such a carrier can still be a small polaron that one atom shares with its neighbours. By r²SCAN or r²SCAN+rVV10, with the self-interaction taken out, most that we examined had over two thirds of their orbital on seven atoms. It isn't known whether the defect can turn negative.", "Counting from the valence-band top, the study from r²SCAN's energies, in the same gap, has (+1/−1) unsettled at 2.68 eV.", "At a charge of +1, it has 4 O at 2.01 Å, where Na had 4 O at 2.30 to 2.38 Å.", "At a charge of −1, HSE06 leaves a force of 0.8 eV/Å, net of any in the perfect cell, on an atom of a localised state that misses being stable by 0.30 eV, so that state might gain up to some tenths of an eV by relaxing.", "At a charge of −1 the extra electrons spread widely from each of the search's usual starting structures that settled in PBEsol, whose conduction band lies too low. So four distorted starting structures were relaxed again at a k-point where that band lies 0.50 eV higher. The lowest structure that kept those electrons localised was relaxed in r²SCAN at the usual k-point, and kept them there too.", "The remaining notes are on the crystal's structure and ground state.", "Learned potentials relaxed some other structures of this formula and put them higher, and DFT didn't calculate them, so one may still be lower."], "on_the_method": {"known_error": "Twenty donors' levels were 0.13 eV from measured ones on average, but the eight deeper than 0.1 eV were 0.3 off and the worst 1.2."}}, "run_times": {"this_property": ["Our DFT code, r²SCAN single point (18 atoms, 32 k-points): 19 s on 4 vCPUs (AMD EPYC).", "Our DFT code, HSE06 single point (18 atoms, 32 k-points): 1.8 min on 16 vCPUs (AMD EPYC).", "Our DFT code, r²SCAN single point with band energies (18 atoms, 75 k-points, bands at 4 k-points): 8 s on 16 vCPUs (AMD EPYC).", "Our DFT code, r²SCAN DFPT Γ-point phonons, permittivity and Born charges with their ground state (18 atoms, 60 k-points, further k-points of its own for the field's response): 94 s on 16 vCPUs (AMD EPYC).", "pydefect, finite-size charge corrections, 22 runs: 2 to 3 s each on 4 vCPUs, summing to 48 s.", "Its runs, timed or not, include those on the perfect crystal, and the semilocal search for the defect's structures."]}}